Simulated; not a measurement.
{"formula": "V(BF4)F", "space_group": "C2/c", "property": "shifts of the vibrations at Γ with pressure", "method": {"name": "harmonic modes at Γ, from force constants by displacements in r²SCAN+U, in cells with 2% less and more volume, with the shape and atoms relaxed, in the same magnetic order", "program": "The DFT code, with our own scripts for the modes and their slopes", "known_error": "We haven't tested a magnet's slopes against measurement, but in 14 insulators without moments, half of 62 measured slopes, all under 10 cm⁻¹ per GPa, were met within 0.4."}, "notes": ["A Grüneisen parameter is −d ln ν/d ln V, and a slope is that times the frequency over the bulk modulus, both at zero pressure and 0 K.", "A line whose frequency is imaginary or zero is given no shift.", "In our tests, two codes' Grüneisen parameters differed by up to 0.15 for lines above 170 cm⁻¹, and mostly by up to 0.4 for those from 90 to 150, and none under 90 was compared. For a line near 90 cm⁻¹ that pressure softens fast, they were −5.9 and −4.4.", "Polar modes are taken at their transverse frequencies.", "The cell's angles change too, so the axes' changes needn't add up to the volume's.", "A negative frequency is an imaginary one.", "The remaining notes are on the crystal's structure and ground state.", "In our tests on five chlorides and bromides, the gap in r²SCAN with a U was up to 1.5 eV too narrow. We have tested no fluoride, whose gap may be several eV too narrow.", "r²SCAN+U can choose the wrong magnetic order, or give one to a crystal that really has none."], "caution": "Some of these results are doubtful; see the notes after them.", "values": {"highest_mode_slope_cm-1_per_GPa": 10.0, "highest_mode_gruneisen_parameter": 0.19, "least_gruneisen_parameter_of_modes_from_50_cm-1": -1.7, "modes": [{"frequency_cm-1": -5, "symmetry": "Bg", "allowed_in": "Raman", "gruneisen_parameter": null, "slope_cm-1_per_GPa": null, "kinetic_energy_and_motion": "F 97%; turns BF₄ groups"}, {"frequency_cm-1": 65, "symmetry": "Bg", "allowed_in": "Raman", "gruneisen_parameter": 0.2, "slope_cm-1_per_GPa": 0.7, "kinetic_energy_and_motion": "F 93%; shifts BF₄ groups"}, {"frequency_cm-1": 76, "symmetry": "Bu", "allowed_in": "infrared", "gruneisen_parameter": -1.7, "slope_cm-1_per_GPa": -6.1, "kinetic_energy_and_motion": "F 92%; turns BF₄ groups"}, {"frequency_cm-1": 84, "symmetry": "Au", "allowed_in": "infrared", "gruneisen_parameter": -1.0, "slope_cm-1_per_GPa": -4.0, "kinetic_energy_and_motion": "F 81%, V 18%; turns BF₄ groups"}, {"frequency_cm-1": 102, "symmetry": "Ag", "allowed_in": "Raman", "gruneisen_parameter": 0.2, "slope_cm-1_per_GPa": 1.1, "kinetic_energy_and_motion": "F 96%; turns BF₄ groups"}, {"frequency_cm-1": 141, "symmetry": "Bu", "allowed_in": "infrared", "gruneisen_parameter": -0.3, "slope_cm-1_per_GPa": -1.9, "kinetic_energy_and_motion": "F 60%, V 39%"}, {"frequency_cm-1": 146, "symmetry": "Bg", "allowed_in": "Raman", "gruneisen_parameter": 1.1, "slope_cm-1_per_GPa": 7.8, "kinetic_energy_and_motion": "F 97%"}, {"frequency_cm-1": 147, "symmetry": "Bu", "allowed_in": "infrared", "gruneisen_parameter": 0.0, "slope_cm-1_per_GPa": 0.1, "kinetic_energy_and_motion": "F 66%, V 30%"}, {"frequency_cm-1": 175, "symmetry": "Au", "allowed_in": "infrared", "gruneisen_parameter": -0.34, "slope_cm-1_per_GPa": -2.8, "kinetic_energy_and_motion": "F 74%, V 23%"}, {"frequency_cm-1": 176, "symmetry": "Bg", "allowed_in": "Raman", "gruneisen_parameter": 0.6, "slope_cm-1_per_GPa": 5.0, "kinetic_energy_and_motion": "F 92%; shifts BF₄ groups"}, {"frequency_cm-1": 184, "symmetry": "Bu", "allowed_in": "infrared", "gruneisen_parameter": 0.97, "slope_cm-1_per_GPa": 8.4, "kinetic_energy_and_motion": "F 96%"}, {"frequency_cm-1": 184, "symmetry": "Ag", "allowed_in": "Raman", "gruneisen_parameter": 1.1, "slope_cm-1_per_GPa": 9.5, "kinetic_energy_and_motion": "F 93%; shifts BF₄ groups"}, {"frequency_cm-1": 202, "symmetry": "Bg", "allowed_in": "Raman", "gruneisen_parameter": 1.05, "slope_cm-1_per_GPa": 9.9, "kinetic_energy_and_motion": "F 96%; turns BF₄ groups"}, {"frequency_cm-1": 236, "symmetry": "Au", "allowed_in": "infrared", "gruneisen_parameter": 0.3, "slope_cm-1_per_GPa": 3.4, "kinetic_energy_and_motion": "V 75%, F 25%"}, {"frequency_cm-1": 241, "symmetry": "Ag", "allowed_in": "Raman", "gruneisen_parameter": 1.01, "slope_cm-1_per_GPa": 11.4, "kinetic_energy_and_motion": "F 100%"}, {"frequency_cm-1": 260, "symmetry": "Bu", "allowed_in": "infrared", "gruneisen_parameter": 0.97, "slope_cm-1_per_GPa": 11.8, "kinetic_energy_and_motion": "V 62%, F 36%; stretches V–F"}, {"frequency_cm-1": 285, "symmetry": "Au", "allowed_in": "infrared", "gruneisen_parameter": 0.99, "slope_cm-1_per_GPa": 13.1, "kinetic_energy_and_motion": "V 65%, F 33%; stretches V–F"}, {"frequency_cm-1": 286, "symmetry": "Bu", "allowed_in": "infrared", "gruneisen_parameter": 0.91, "slope_cm-1_per_GPa": 12.2, "kinetic_energy_and_motion": "V 58%, F 41%; stretches V–F"}, {"frequency_cm-1": 340, "symmetry": "Ag", "allowed_in": "Raman", "gruneisen_parameter": 0.09, "slope_cm-1_per_GPa": 1.5, "kinetic_energy_and_motion": "F 100%; bends BF₄ groups"}, {"frequency_cm-1": 343, "symmetry": "Au", "allowed_in": "infrared", "gruneisen_parameter": 0.18, "slope_cm-1_per_GPa": 2.8, "kinetic_energy_and_motion": "F 98%; bends BF₄ groups"}, {"frequency_cm-1": 388, "symmetry": "Ag", "allowed_in": "Raman", "gruneisen_parameter": 0.42, "slope_cm-1_per_GPa": 7.7, "kinetic_energy_and_motion": "F 100%; bends BF₄ groups"}, {"frequency_cm-1": 402, "symmetry": "Au", "allowed_in": "infrared", "gruneisen_parameter": 0.46, "slope_cm-1_per_GPa": 8.7, "kinetic_energy_and_motion": "F 84%, V 16%; bends BF₄ groups"}, {"frequency_cm-1": 422, "symmetry": "Au", "allowed_in": "infrared", "gruneisen_parameter": 0.57, "slope_cm-1_per_GPa": 11.3, "kinetic_energy_and_motion": "V 64%, F 36%; stretches V–F"}, {"frequency_cm-1": 523, "symmetry": "Bg", "allowed_in": "Raman", "gruneisen_parameter": 0.18, "slope_cm-1_per_GPa": 4.3, "kinetic_energy_and_motion": "F 99%; stretches V–F"}, {"frequency_cm-1": 525, "symmetry": "Bu", "allowed_in": "infrared", "gruneisen_parameter": 0.18, "slope_cm-1_per_GPa": 4.5, "kinetic_energy_and_motion": "F 88%; bends BF₄ groups"}, {"frequency_cm-1": 528, "symmetry": "Bu", "allowed_in": "infrared", "gruneisen_parameter": 0.3, "slope_cm-1_per_GPa": 7.3, "kinetic_energy_and_motion": "F 69%, V 31%; stretches V–F"}, {"frequency_cm-1": 530, "symmetry": "Bg", "allowed_in": "Raman", "gruneisen_parameter": 0.13, "slope_cm-1_per_GPa": 3.3, "kinetic_energy_and_motion": "F 91%; bends BF₄ groups"}, {"frequency_cm-1": 531, "symmetry": "Ag", "allowed_in": "Raman", "gruneisen_parameter": 0.13, "slope_cm-1_per_GPa": 3.1, "kinetic_energy_and_motion": "F 91%; bends BF₄ groups"}, {"frequency_cm-1": 534, "symmetry": "Au", "allowed_in": "infrared", "gruneisen_parameter": 0.16, "slope_cm-1_per_GPa": 4.0, "kinetic_energy_and_motion": "F 89%; bends BF₄ groups"}, {"frequency_cm-1": 552, "symmetry": "Bu", "allowed_in": "infrared", "gruneisen_parameter": 0.28, "slope_cm-1_per_GPa": 7.2, "kinetic_energy_and_motion": "F 90%; bends BF₄ groups"}, {"frequency_cm-1": 558, "symmetry": "Bg", "allowed_in": "Raman", "gruneisen_parameter": 0.22, "slope_cm-1_per_GPa": 5.6, "kinetic_energy_and_motion": "F 92%; bends BF₄ groups"}, {"frequency_cm-1": 795, "symmetry": "Au", "allowed_in": "infrared", "gruneisen_parameter": 0.14, "slope_cm-1_per_GPa": 5.4, "kinetic_energy_and_motion": "F 99%; stretches B–F symmetrically"}, {"frequency_cm-1": 798, "symmetry": "Ag", "allowed_in": "Raman", "gruneisen_parameter": 0.13, "slope_cm-1_per_GPa": 4.8, "kinetic_energy_and_motion": "F 100%; stretches B–F symmetrically"}, {"frequency_cm-1": 1032, "symmetry": "Bu", "allowed_in": "infrared", "gruneisen_parameter": 0.18, "slope_cm-1_per_GPa": 8.9, "kinetic_energy_and_motion": "B 79%, F 21%; stretches B–F antisymmetrically"}, {"frequency_cm-1": 1033, "symmetry": "Bg", "allowed_in": "Raman", "gruneisen_parameter": 0.14, "slope_cm-1_per_GPa": 6.7, "kinetic_energy_and_motion": "B 80%, F 20%; stretches B–F antisymmetrically"}, {"frequency_cm-1": 1034, "symmetry": "Ag", "allowed_in": "Raman", "gruneisen_parameter": 0.16, "slope_cm-1_per_GPa": 7.6, "kinetic_energy_and_motion": "B 80%, F 20%; stretches B–F antisymmetrically"}, {"frequency_cm-1": 1042, "symmetry": "Bu", "allowed_in": "infrared", "gruneisen_parameter": 0.15, "slope_cm-1_per_GPa": 7.5, "kinetic_energy_and_motion": "B 80%, F 20%; stretches B–F antisymmetrically"}, {"frequency_cm-1": 1045, "symmetry": "Au", "allowed_in": "infrared", "gruneisen_parameter": 0.12, "slope_cm-1_per_GPa": 5.9, "kinetic_energy_and_motion": "B 80%, F 19%; stretches B–F antisymmetrically"}, {"frequency_cm-1": 1106, "symmetry": "Bg", "allowed_in": "Raman", "gruneisen_parameter": 0.19, "slope_cm-1_per_GPa": 10.0, "kinetic_energy_and_motion": "B 79%, F 21%; stretches B–F antisymmetrically"}], "bulk_modulus_GPa": 21, "percent_change_of_axes_for_1_percent_of_volume": {"a": 0.2, "b": 0.62, "c": 0.28}}, "structure": {"cell": {"a": 7.015, "b": 7.951, "c": 7.423, "beta": 117.48}, "sites": [["V", "4a", 0, 0, 0], ["B", "4e", 0, 0.3422, 0.25], ["F", "4e", 0, 0.9057, 0.25], ["F", "8f", 0.0793, 0.2409, 0.1451], ["F", "8f", 0.1653, 0.4437, 0.3891]], "relaxed_in": "r²SCAN+U (U = 1 eV on V)", "starting_structure": "a calculated one from the Alexandria database"}, "ground_state": {"method": "r²SCAN+U", "program": "dft", "energy_above_hull_meV_per_atom": 26, "magnetic_order": "antiferromagnetic"}, "notes_on_the_results": {"notes": ["The lowest frequency is too near zero to tell whether the crystal would distort, since for such a vibration a real one under 30 cm⁻¹ can't be told from an imaginary one.", "Its harmonic spectrum, by frozen waves, leaves it unsettled whether any mode is imaginary. The lowest came out at 10i cm⁻¹ at Γ.", "The remaining notes are on the crystal's structure and ground state.", "In rougher runs, whose k-points may differ, another magnetic order lies only 2.3 meV per V above the one that is given, and has a gap in r²SCAN+U that is about 0.4 eV narrower."]}, "run_times": {"this_property": ["r²SCAN+U relaxation in a fixed cell, 9 runs (14 atoms, 243 k-points, spin-polarised): from 32 s (3 steps) to 60 s (4 steps) on 16 vCPUs, summing to 6.3 min.", "r²SCAN+U finite-difference Γ-point phonons with their ground state, 3 runs (14 atoms, 63 k-points, spin-polarised): 5.3 to 8.5 min each on 16 vCPUs (Intel Xeon), summing to 20 min.", "Together these used 6.9 vCPU-hours."]}}